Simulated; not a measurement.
{"material": "amorphous Er₀.₅Ga₀.₅O₀.₉₁N₀.₃₉ on 4H-SiC", "family": "amorphous insulators on GaN and silicon carbide", "design": {"channel": "4H-SiC", "host": "Er", "guest": "Ga", "share": 0.5, "nitrogen": 0.3}, "what": "one periodic stack of amorphous Er₀.₅Ga₀.₅O₀.₉₁N₀.₃₉ and 4H-SiC(0001), with two interfaces", "formula": "Er24Ga24C120H24N22O51Si120", "method": "Quenched from the melt with the learned potential PET-MAD, and partly relaxed in r²SCAN (our DFT code) with the channel's inner planes held. The barriers use this stack's line-up, HSE06 edges for the channel, and dielectric-dependent PBE0 edges for the vibrating glass. The channel is two mirrored halves, whose backs are capped with hydrogen and face each other across a gap.", "check_against_measurements": {"summary": "Barriers for holes were compared with 18 photoemission values from three groups, mostly of simple oxides on GaN. A change of insulator within one group's values was 0.63 eV off, against 1.03 eV for predicting no change, but among the metal oxides alone it was hardly better than predicting no change. Barriers for electrons failed the same check (1.6 eV off, no better than no change), and oxynitrides, the interface's own dipole and the other properties are unchecked.", "properties": {"barrier for holes": {"bar": "missed, with an error in a change of 0.63 eV, where 0.5 was allowed and predicting no change gives 1.03", "least_change_taken_as_resolved": "0.65 eV"}}, "failed": {"barrier for electrons": "an error in a change of 1.63 eV, against a bar of 0.50 and 1.60 for predicting no change"}}, "known_limit": "Against 12 measured cases on GaN and SiC, ten of this method's conduction edges were within about 0.8 eV, as often high as low. MgO's was about 3 eV too low, and that of an oxide of Al and Ti 1.5 eV too high. So a change in the barrier for electrons between insulators was no better than predicting none. Where our DFT code holds a lanthanide's 4f shell in the core, it uses pslibrary's PAW files with an added f projector. That projector was set by agreement with VASP, so a repeat in VASP isn't wholly independent.", "caveats": ["The learned potential treated Er as Y. DFT has Er with its 4f shell in the core, so the edges leave out any 4f levels.", "By our own rule, a cell is partly crystallised if its cations' strongest Bragg peak is over half a perfect crystal's. Glassy ones have 0.15 to 0.4 of it, and some lie between.", "The hybrid's gaps of these glasses can miss those of real films by about 2 eV either way. Silica's is 9.9 eV against a measured 8.9 (Afanas'ev and Stesmans, 2000), and MgO's barriers on GaN are 2.3 eV for holes and 0.1 for electrons, against a measured 1.2 and 2.8 (Supardan and colleagues, 2019)."], "quench_ps": 13.8, "partly_crystallised": false, "strongest_bragg_peak_of_the_cations": 0.247, "barriers_ev": {"electrons": -0.498, "holes": 1.079}, "r2scan_gap_at_one_k_point_ev": 1.325, "largest_force_left_ev_angstrom": 0.12, "structure_from_learned_potential": {"lattice_angstrom": [[9.228, 5.328, 0.0], [-9.228, 5.328, 0.0], [0.0, 0.0, 47.168]], "sites_fractional": [["Si", 0.0031, 0.5061, 0.5827], ["Si", 0.1699, 0.8409, 0.5792], ["Si", 0.0035, 0.0087, 0.5792], ["Si", 0.1683, 0.3381, 0.5812], ["Si", 0.336, 0.6722, 0.5801], ["Si", 0.3343, 0.1731, 0.5813], ["Si", 0.502, 0.508, 0.5803], ["Si", 0.6693, 0.8395, 0.582], ["Si", 0.4991, 0.0049, 0.5814], ["Si", 0.6684, 0.3434, 0.582], ["Si", 0.8371, 0.6789, 0.5809], ["Si", 0.8414, 0.1734, 0.583], ["C", 0.1687, 0.6713, 0.5676], ["C", 0.3359, 0.0076, 0.5673], ["C", 0.17, 0.1737, 0.567], ["C", 0.3347, 0.5051, 0.5677], ["C", 0.5026, 0.8391, 0.5682], ["C", 0.501, 0.3396, 0.5679], ["C", 0.6683, 0.6731, 0.5677], ["C", 0.834, 0.0041, 0.5678], ["C", 0.6696, 0.173, 0.5695], ["C", 0.8369, 0.5084, 0.5688], ["C", 0.003, 0.8405, 0.567], ["C", 0.0034, 0.3405, 0.5681], ["Si", 0.1666, 0.6667, 0.5276], ["Si", 0.334, 0.0017, 0.5274], ["Si", 0.1673, 0.168, 0.5273], ["Si", 0.3332, 0.5005, 0.5275], ["Si", 0.5008, 0.8346, 0.5278], ["Si", 0.5001, 0.3341, 0.5277], ["Si", 0.667, 0.6677, 0.5276], ["Si", 0.8329, 0.0006, 0.5278], ["Si", 0.6674, 0.1679, 0.5286], ["Si", 0.834, 0.5011, 0.5282], ["Si", 0.0002, 0.8342, 0.5272], ["Si", 0.0003, 0.3345, 0.5281], ["C", 0.1667, 0.5, 0.5144], ["C", 0.3333, 0.8333, 0.5144], ["C", 0.1667, 1.0, 0.5144], ["C", 0.3333, 0.3333, 0.5144], ["C", 0.5, 0.6667, 0.5144], ["C", 0.5, 0.1667, 0.5144], ["C", 0.6667, 0.5, 0.5144], ["C", 0.8333, 0.8333, 0.5144], ["C", 0.6667, 1.0, 0.5144], ["C", 0.8333, 0.3333, 0.5144], ["C", 0.0, 0.6667, 0.5144], ["C", 0.0, 0.1667, 0.5144], ["Si", 0.1667, 0.5, 0.4742], ["Si", 0.3333, 0.8333, 0.4742], ["Si", 0.1667, 1.0, 0.4742], ["Si", 0.3333, 0.3333, 0.4742], ["Si", 0.5, 0.6667, 0.4742], ["Si", 0.5, 0.1667, 0.4742], ["Si", 0.6667, 0.5, 0.4742], ["Si", 0.8333, 0.8333, 0.4742], ["Si", 0.6667, 1.0, 0.4742], ["Si", 0.8333, 0.3333, 0.4742], ["Si", 0.0, 0.6667, 0.4742], ["Si", 0.0, 0.1667, 0.4742], ["C", 0.1667, 0.6667, 0.4609], ["C", 0.3333, 0.0, 0.4609], ["C", 0.1667, 0.1667, 0.4609], ["C", 0.3333, 0.5, 0.4609], ["C", 0.5, 0.8333, 0.4609], ["C", 0.5, 0.3333, 0.4609], ["C", 0.6667, 0.6667, 0.4609], ["C", 0.8333, 0.0, 0.4609], ["C", 0.6667, 0.1667, 0.4609], ["C", 0.8333, 0.5, 0.4609], ["C", 0.0, 0.8333, 0.4609], ["C", 0.0, 0.3333, 0.4609], ["Si", 0.1667, 0.6667, 0.4208], ["Si", 0.3333, 0.0, 0.4208], ["Si", 0.1667, 0.1667, 0.4208], ["Si", 0.3333, 0.5, 0.4208], ["Si", 0.5, 0.8333, 0.4208], ["Si", 0.5, 0.3333, 0.4208], ["Si", 0.6667, 0.6667, 0.4208], ["Si", 0.8333, 0.0, 0.4208], ["Si", 0.6667, 0.1667, 0.4208], ["Si", 0.8333, 0.5, 0.4208], ["Si", 0.0, 0.8333, 0.4208], ["Si", 0.0, 0.3333, 0.4208], ["C", 1.0, 0.5, 0.4076], ["C", 0.1667, 0.8333, 0.4076], ["C", 0.0, 0.0, 0.4076], ["C", 0.1667, 0.3333, 0.4076], ["C", 0.3333, 0.6667, 0.4076], ["C", 0.3333, 0.1667, 0.4076], ["C", 0.5, 0.5, 0.4076], ["C", 0.6667, 0.8333, 0.4076], ["C", 0.5, 1.0, 0.4076], ["C", 0.6667, 0.3333, 0.4076], ["C", 0.8333, 0.6667, 0.4076], ["C", 0.8333, 0.1667, 0.4076], ["Si", 1.0, 0.5, 0.3675], ["Si", 0.1667, 0.8333, 0.3675], ["Si", 0.0, 0.0, 0.3675], ["Si", 0.1667, 0.3333, 0.3675], ["Si", 0.3333, 0.6667, 0.3675], ["Si", 0.3333, 0.1667, 0.3675], ["Si", 0.5, 0.5, 0.3675], ["Si", 0.6667, 0.8333, 0.3675], ["Si", 0.5, 1.0, 0.3675], ["Si", 0.6667, 0.3333, 0.3675], ["Si", 0.8333, 0.6667, 0.3675], ["Si", 0.8333, 0.1667, 0.3675], ["C", 0.1667, 0.6667, 0.3541], ["C", 0.3333, 0.0, 0.3541], ["C", 0.1667, 0.1667, 0.3541], ["C", 0.3333, 0.5, 0.3541], ["C", 0.5, 0.8333, 0.3541], ["C", 0.5, 0.3333, 0.3541], ["C", 0.6667, 0.6667, 0.3541], ["C", 0.8333, 0.0, 0.3541], ["C", 0.6667, 0.1667, 0.3541], ["C", 0.8333, 0.5, 0.3541], ["C", 0.0, 0.8333, 0.3541], ["C", 0.0, 0.3333, 0.3541], ["H", 0.1667, 0.6667, 0.3314], ["H", 0.3333, 0.0, 0.3314], ["H", 0.1667, 0.1667, 0.3314], ["H", 0.3333, 0.5, 0.3314], ["H", 0.5, 0.8333, 0.3314], ["H", 0.5, 0.3333, 0.3314], ["H", 0.6667, 0.6667, 0.3314], ["H", 0.8333, 0.0, 0.3314], ["H", 0.6667, 0.1667, 0.3314], ["H", 0.8333, 0.5, 0.3314], ["H", 0.0, 0.8333, 0.3314], ["H", 0.0, 0.3333, 0.3314], ["Si", 0.9992, 0.4987, 0.0003], ["Si", 0.1623, 0.8326, 0.9997], ["Si", 0.9958, 0.9978, 0.9993], ["Si", 0.1635, 0.3359, 0.0032], ["Si", 0.3285, 0.6701, 0.9984], ["Si", 0.3363, 0.1679, 0.9978], ["Si", 0.4962, 0.4973, 0.9968], ["Si", 0.6622, 0.8319, 0.9995], ["Si", 0.4977, 0.0013, 0.0028], ["Si", 0.6681, 0.3318, 0.999], ["Si", 0.8314, 0.6645, 0.9989], ["Si", 0.827, 0.1629, 0.9988], ["C", 0.1646, 0.6674, 0.014], ["C", 0.3293, 0.001, 0.014], ["C", 0.1655, 0.1661, 0.0118], ["C", 0.3326, 0.5022, 0.0125], ["C", 0.4976, 0.8324, 0.0137], ["C", 0.5, 0.3343, 0.012], ["C", 0.6628, 0.6639, 0.0124], ["C", 0.8308, 0.9986, 0.0128], ["C", 0.6664, 0.1673, 0.0143], ["C", 0.8316, 0.4996, 0.0132], ["C", 0.996, 0.8333, 0.0132], ["C", 0.9942, 0.3286, 0.0139], ["Si", 0.1668, 0.6673, 0.0532], ["Si", 0.3324, 0.0004, 0.0534], ["Si", 0.1666, 0.1663, 0.0531], ["Si", 0.3337, 0.5009, 0.053], ["Si", 0.4994, 0.8326, 0.0533], ["Si", 0.5004, 0.3338, 0.0524], ["Si", 0.6658, 0.6656, 0.0525], ["Si", 0.8326, 0.9994, 0.053], ["Si", 0.6671, 0.1673, 0.0536], ["Si", 0.8328, 0.5003, 0.053], ["Si", 0.9989, 0.833, 0.053], ["Si", 0.9988, 0.3324, 0.0537], ["C", 0.1667, 0.5, 0.0666], ["C", 0.3333, 0.8333, 0.0666], ["C", 0.1667, 1.0, 0.0666], ["C", 0.3333, 0.3333, 0.0666], ["C", 0.5, 0.6667, 0.0666], ["C", 0.5, 0.1667, 0.0666], ["C", 0.6667, 0.5, 0.0666], ["C", 0.8333, 0.8333, 0.0666], ["C", 0.6667, 1.0, 0.0666], ["C", 0.8333, 0.3333, 0.0666], ["C", 0.0, 0.6667, 0.0666], ["C", 0.0, 0.1667, 0.0666], ["Si", 0.1667, 0.5, 0.1068], ["Si", 0.3333, 0.8333, 0.1068], ["Si", 0.1667, 1.0, 0.1068], ["Si", 0.3333, 0.3333, 0.1068], ["Si", 0.5, 0.6667, 0.1068], ["Si", 0.5, 0.1667, 0.1068], ["Si", 0.6667, 0.5, 0.1068], ["Si", 0.8333, 0.8333, 0.1068], ["Si", 0.6667, 1.0, 0.1068], ["Si", 0.8333, 0.3333, 0.1068], ["Si", 0.0, 0.6667, 0.1068], ["Si", 0.0, 0.1667, 0.1068], ["C", 0.1667, 0.6667, 0.1201], ["C", 0.3333, 0.0, 0.1201], ["C", 0.1667, 0.1667, 0.1201], ["C", 0.3333, 0.5, 0.1201], ["C", 0.5, 0.8333, 0.1201], ["C", 0.5, 0.3333, 0.1201], ["C", 0.6667, 0.6667, 0.1201], ["C", 0.8333, 0.0, 0.1201], ["C", 0.6667, 0.1667, 0.1201], ["C", 0.8333, 0.5, 0.1201], ["C", 0.0, 0.8333, 0.1201], ["C", 0.0, 0.3333, 0.1201], ["Si", 0.1667, 0.6667, 0.1602], ["Si", 0.3333, 0.0, 0.1602], ["Si", 0.1667, 0.1667, 0.1602], ["Si", 0.3333, 0.5, 0.1602], ["Si", 0.5, 0.8333, 0.1602], ["Si", 0.5, 0.3333, 0.1602], ["Si", 0.6667, 0.6667, 0.1602], ["Si", 0.8333, 0.0, 0.1602], ["Si", 0.6667, 0.1667, 0.1602], ["Si", 0.8333, 0.5, 0.1602], ["Si", 0.0, 0.8333, 0.1602], ["Si", 0.0, 0.3333, 0.1602], ["C", 1.0, 0.5, 0.1734], ["C", 0.1667, 0.8333, 0.1734], ["C", 0.0, 0.0, 0.1734], ["C", 0.1667, 0.3333, 0.1734], ["C", 0.3333, 0.6667, 0.1734], ["C", 0.3333, 0.1667, 0.1734], ["C", 0.5, 0.5, 0.1734], ["C", 0.6667, 0.8333, 0.1734], ["C", 0.5, 1.0, 0.1734], ["C", 0.6667, 0.3333, 0.1734], ["C", 0.8333, 0.6667, 0.1734], ["C", 0.8333, 0.1667, 0.1734], ["Si", 1.0, 0.5, 0.2135], ["Si", 0.1667, 0.8333, 0.2135], ["Si", 0.0, 0.0, 0.2135], ["Si", 0.1667, 0.3333, 0.2135], ["Si", 0.3333, 0.6667, 0.2135], ["Si", 0.3333, 0.1667, 0.2135], ["Si", 0.5, 0.5, 0.2135], ["Si", 0.6667, 0.8333, 0.2135], ["Si", 0.5, 1.0, 0.2135], ["Si", 0.6667, 0.3333, 0.2135], ["Si", 0.8333, 0.6667, 0.2135], ["Si", 0.8333, 0.1667, 0.2135], ["C", 0.1667, 0.6667, 0.2269], ["C", 0.3333, 0.0, 0.2269], ["C", 0.1667, 0.1667, 0.2269], ["C", 0.3333, 0.5, 0.2269], ["C", 0.5, 0.8333, 0.2269], ["C", 0.5, 0.3333, 0.2269], ["C", 0.6667, 0.6667, 0.2269], ["C", 0.8333, 0.0, 0.2269], ["C", 0.6667, 0.1667, 0.2269], ["C", 0.8333, 0.5, 0.2269], ["C", 0.0, 0.8333, 0.2269], ["C", 0.0, 0.3333, 0.2269], ["H", 0.1667, 0.6667, 0.2496], ["H", 0.3333, 0.0, 0.2496], ["H", 0.1667, 0.1667, 0.2496], ["H", 0.3333, 0.5, 0.2496], ["H", 0.5, 0.8333, 0.2496], ["H", 0.5, 0.3333, 0.2496], ["H", 0.6667, 0.6667, 0.2496], ["H", 0.8333, 0.0, 0.2496], ["H", 0.6667, 0.1667, 0.2496], ["H", 0.8333, 0.5, 0.2496], ["H", 0.0, 0.8333, 0.2496], ["H", 0.0, 0.3333, 0.2496], ["O", 0.0471, 0.0623, 0.866], ["O", 0.2462, 0.008, 0.7221], ["O", 0.8844, 0.6724, 0.7855], ["Ga", 0.0389, 0.8986, 0.8513], ["Er", 0.8705, 0.3411, 0.9331], ["Ga", 0.3262, 0.9899, 0.9501], ["N", 0.1333, 0.243, 0.7297], ["N", 0.0267, 0.9958, 0.7713], ["Er", 0.3518, 0.4222, 0.711], ["N", 0.0141, 0.5193, 0.6199], ["N", 0.0723, 0.5399, 0.8114], ["O", 0.5724, 0.5245, 0.8087], ["Er", 0.3935, 0.0003, 0.7552], ["Er", 0.6766, 0.0029, 0.8204], ["N", 0.1495, 0.3066, 0.7966], ["N", 0.4829, 0.4925, 0.96], ["O", 0.487, 0.0016, 0.6163], ["Ga", 0.8234, 0.9224, 0.7709], ["Ga", 0.3195, 0.0512, 0.892], ["N", 0.3377, 0.1664, 0.9615], ["O", 0.1452, 0.9675, 0.8181], ["Ga", 0.8946, 0.519, 0.8043], ["O", 0.0941, 0.6333, 0.9104], ["N", 0.6595, 0.8308, 0.9628], ["Er", 0.0118, 0.3357, 0.6474], ["O", 0.1536, 0.2578, 0.6693], ["O", 0.7406, 0.1506, 0.9057], ["Er", 0.6128, 0.9865, 0.9343], ["Er", 0.6481, 0.0154, 0.702], ["Er", 0.0712, 0.8152, 0.6968], ["O", 0.4992, 0.5134, 0.6159], ["O", 0.011, 0.0195, 0.6138], ["N", 0.8324, 0.6909, 0.6806], ["Ga", 0.6544, 0.7762, 0.8851], ["N", 0.3299, 0.6775, 0.9621], ["O", 0.8132, 0.1566, 0.9645], ["Er", 0.8391, 0.5442, 0.6448], ["Ga", 0.4923, 0.35, 0.6331], ["Er", 0.8991, 0.1513, 0.8778], ["N", 0.8576, 0.1772, 0.6186], ["O", 0.6756, 0.3271, 0.9646], ["O", 0.9894, 0.9981, 0.9635], ["Er", 0.5378, 0.3519, 0.9341], ["Ga", 0.0599, 0.8472, 0.7841], ["Er", 0.5163, 0.2615, 0.8153], ["N", 0.3963, 0.9657, 0.914], ["N", 0.1613, 0.8308, 0.9637], ["N", 0.3331, 0.1797, 0.6186], ["O", 0.5054, 0.8808, 0.7812], ["Ga", 0.0356, 0.2521, 0.7635], ["N", 0.662, 0.3574, 0.6185], ["O", 0.9552, 0.9588, 0.7094], ["O", 0.7429, 0.84, 0.8064], ["Ga", 0.2866, 0.7084, 0.6989], ["Ga", 0.724, 0.6876, 0.8304], ["O", 0.8643, 0.213, 0.8349], ["O", 0.9645, 0.3752, 0.7523], ["Er", 0.1558, 0.5916, 0.7622], ["O", 0.1135, 0.9836, 0.6609], ["O", 0.3464, 0.5855, 0.6838], ["O", 0.5306, 0.0973, 0.6769], ["O", 0.5765, 0.6258, 0.8594], ["Ga", 0.7609, 0.7779, 0.706], ["Ga", 0.8221, 0.8262, 0.9489], ["O", 0.442, 0.8502, 0.7223], ["Er", 0.6215, 0.3234, 0.6993], ["Ga", 0.7732, 0.2617, 0.763], ["Ga", 0.1255, 0.064, 0.7373], ["Er", 0.2918, 0.846, 0.8222], ["O", 0.7121, 0.9375, 0.8634], ["O", 0.6626, 0.8326, 0.678], ["O", 0.1714, 0.3316, 0.6161], ["O", 0.3522, 0.5777, 0.7478], ["O", 0.8241, 0.1067, 0.7716], ["O", 0.806, 0.795, 0.9098], ["Ga", 0.2226, 0.2393, 0.8683], ["Ga", 0.1982, 0.1577, 0.8014], ["O", 0.3369, 0.6741, 0.6158], ["Ga", 0.5052, 0.7651, 0.752], ["O", 0.8345, 0.6742, 0.9641], ["O", 0.5454, 0.4289, 0.7297], ["O", 0.7455, 0.4425, 0.9099], ["Er", 0.3065, 0.7486, 0.8906], ["N", 0.883, 0.7093, 0.8513], ["N", 0.226, 0.7738, 0.6675], ["O", 0.3606, 0.1684, 0.781], ["O", 0.4958, 0.0109, 0.9686], ["O", 0.4984, 0.0553, 0.8256], ["O", 0.6376, 0.1738, 0.7338], ["O", 0.8009, 0.3621, 0.6707], ["O", 0.037, 0.2692, 0.9151], ["Er", 0.3232, 0.997, 0.6485], ["O", 0.126, 0.6635, 0.7206], ["O", 0.8424, 0.7053, 0.6155], ["N", 0.3163, 0.2198, 0.9005], ["O", 0.1795, 0.8425, 0.6138], ["O", 0.5059, 0.7481, 0.9103], ["Er", 0.3774, 0.5237, 0.8332], ["O", 0.667, 0.8311, 0.6172], ["Ga", 0.1647, 0.1601, 0.6365], ["Er", 0.1587, 0.2048, 0.9404], ["Er", 0.4931, 0.6695, 0.6465], ["Ga", 0.0168, 0.1522, 0.6974], ["O", 0.1703, 0.3788, 0.8574], ["Er", 0.6611, 0.5513, 0.7666], ["Ga", 0.1801, 0.6858, 0.6322], ["O", 0.4856, 0.3802, 0.6716], ["O", 0.2063, 0.8916, 0.8676], ["Ga", 0.4834, 0.6603, 0.9482], ["O", 0.3322, 0.2702, 0.8352], ["O", 0.3602, 0.717, 0.8469], ["O", 0.86, 0.1449, 0.6808], ["Er", 0.8624, 0.8775, 0.6466], ["Er", 0.6765, 0.1731, 0.6385], ["N", 0.721, 0.3701, 0.7871], ["Ga", 0.0468, 0.3578, 0.8236], ["Er", 0.8974, 0.6487, 0.8977], ["N", 0.2128, 0.8171, 0.777], ["N", 0.6907, 0.7806, 0.7437], ["Ga", 0.1497, 0.6593, 0.95], ["N", 0.0064, 0.4907, 0.9655]]}, "structure_after_r2scan": {"lattice_angstrom": [[9.228, 5.328, 0.0], [-9.228, 5.328, 0.0], [0.0, 0.0, 47.168]], "sites_fractional": [["Si", 0.0035, 0.5017, 0.583], ["Si", 0.1696, 0.8363, 0.5797], ["Si", 0.0021, 0.0043, 0.5796], ["Si", 0.1668, 0.3337, 0.5814], ["Si", 0.3367, 0.6691, 0.58], ["Si", 0.3333, 0.1685, 0.5812], ["Si", 0.5012, 0.5039, 0.5807], ["Si", 0.67, 0.8361, 0.5822], ["Si", 0.4981, 0.0005, 0.581], ["Si", 0.6672, 0.3396, 0.5819], ["Si", 0.8365, 0.6736, 0.5811], ["Si", 0.8399, 0.1696, 0.5828], ["C", 0.1686, 0.6678, 0.5678], ["C", 0.3346, 0.0033, 0.5672], ["C", 0.1687, 0.1695, 0.5672], ["C", 0.3343, 0.5015, 0.568], ["C", 0.5031, 0.836, 0.5682], ["C", 0.4999, 0.3363, 0.568], ["C", 0.6679, 0.6691, 0.568], ["C", 0.8339, 0.0011, 0.5678], ["C", 0.6683, 0.1698, 0.5693], ["C", 0.8368, 0.5045, 0.569], ["C", 0.0026, 0.8368, 0.5674], ["C", 0.0026, 0.3367, 0.5681], ["Si", 0.1665, 0.6661, 0.5277], ["Si", 0.3336, 0.0009, 0.5274], ["Si", 0.167, 0.1672, 0.5275], ["Si", 0.3331, 0.4998, 0.5277], ["Si", 0.501, 0.834, 0.5278], ["Si", 0.4998, 0.3336, 0.5278], ["Si", 0.6668, 0.667, 0.5278], ["Si", 0.8329, 0.0, 0.5278], ["Si", 0.6672, 0.1673, 0.5285], ["Si", 0.8342, 0.5005, 0.5282], ["Si", 0.0003, 0.8337, 0.5274], ["Si", 0.0003, 0.334, 0.5281], ["C", 0.1667, 0.5, 0.5144], ["C", 0.3333, 0.8333, 0.5144], ["C", 0.1667, 1.0, 0.5144], ["C", 0.3333, 0.3333, 0.5144], ["C", 0.5, 0.6667, 0.5144], ["C", 0.5, 0.1667, 0.5144], ["C", 0.6667, 0.5, 0.5144], ["C", 0.8333, 0.8333, 0.5144], ["C", 0.6667, 1.0, 0.5144], ["C", 0.8333, 0.3333, 0.5144], ["C", 0.0, 0.6667, 0.5144], ["C", 0.0, 0.1667, 0.5144], ["Si", 0.1667, 0.5, 0.4742], ["Si", 0.3333, 0.8333, 0.4742], ["Si", 0.1667, 1.0, 0.4742], ["Si", 0.3333, 0.3333, 0.4742], ["Si", 0.5, 0.6667, 0.4742], ["Si", 0.5, 0.1667, 0.4742], ["Si", 0.6667, 0.5, 0.4742], ["Si", 0.8333, 0.8333, 0.4742], ["Si", 0.6667, 1.0, 0.4742], ["Si", 0.8333, 0.3333, 0.4742], ["Si", 0.0, 0.6667, 0.4742], ["Si", 0.0, 0.1667, 0.4742], ["C", 0.1667, 0.6667, 0.4609], ["C", 0.3333, 0.0, 0.4609], ["C", 0.1667, 0.1667, 0.4609], ["C", 0.3333, 0.5, 0.4609], ["C", 0.5, 0.8333, 0.4609], ["C", 0.5, 0.3333, 0.4609], ["C", 0.6667, 0.6667, 0.4609], ["C", 0.8333, 0.0, 0.4609], ["C", 0.6667, 0.1667, 0.4609], ["C", 0.8333, 0.5, 0.4609], ["C", 0.0, 0.8333, 0.4609], ["C", 0.0, 0.3333, 0.4609], ["Si", 0.1667, 0.6667, 0.4208], ["Si", 0.3333, 0.0, 0.4208], ["Si", 0.1667, 0.1667, 0.4208], ["Si", 0.3333, 0.5, 0.4208], ["Si", 0.5, 0.8333, 0.4208], ["Si", 0.5, 0.3333, 0.4208], ["Si", 0.6667, 0.6667, 0.4208], ["Si", 0.8333, 0.0, 0.4208], ["Si", 0.6667, 0.1667, 0.4208], ["Si", 0.8333, 0.5, 0.4208], ["Si", 0.0, 0.8333, 0.4208], ["Si", 0.0, 0.3333, 0.4208], ["C", 1.0, 0.5, 0.4076], ["C", 0.1667, 0.8333, 0.4076], ["C", 0.0, 0.0, 0.4076], ["C", 0.1667, 0.3333, 0.4076], ["C", 0.3333, 0.6667, 0.4076], ["C", 0.3333, 0.1667, 0.4076], ["C", 0.5, 0.5, 0.4076], ["C", 0.6667, 0.8333, 0.4076], ["C", 0.5, 1.0, 0.4076], ["C", 0.6667, 0.3333, 0.4076], ["C", 0.8333, 0.6667, 0.4076], ["C", 0.8333, 0.1667, 0.4076], ["Si", 1.0, 0.5, 0.3675], ["Si", 0.1667, 0.8333, 0.3675], ["Si", 0.0, 0.0, 0.3675], ["Si", 0.1667, 0.3333, 0.3675], ["Si", 0.3333, 0.6667, 0.3675], ["Si", 0.3333, 0.1667, 0.3675], ["Si", 0.5, 0.5, 0.3675], ["Si", 0.6667, 0.8333, 0.3675], ["Si", 0.5, 1.0, 0.3675], ["Si", 0.6667, 0.3333, 0.3675], ["Si", 0.8333, 0.6667, 0.3675], ["Si", 0.8333, 0.1667, 0.3675], ["C", 0.1667, 0.6667, 0.3541], ["C", 0.3333, 0.0, 0.3541], ["C", 0.1667, 0.1667, 0.3541], ["C", 0.3333, 0.5, 0.3541], ["C", 0.5, 0.8333, 0.3541], ["C", 0.5, 0.3333, 0.3541], ["C", 0.6667, 0.6667, 0.3541], ["C", 0.8333, 0.0, 0.3541], ["C", 0.6667, 0.1667, 0.3541], ["C", 0.8333, 0.5, 0.3541], ["C", 0.0, 0.8333, 0.3541], ["C", 0.0, 0.3333, 0.3541], ["H", 0.1667, 0.6667, 0.3314], ["H", 0.3333, 0.0, 0.3314], ["H", 0.1667, 0.1667, 0.3314], ["H", 0.3333, 0.5, 0.3314], ["H", 0.5, 0.8333, 0.3314], ["H", 0.5, 0.3333, 0.3314], ["H", 0.6667, 0.6667, 0.3314], ["H", 0.8333, 0.0, 0.3314], ["H", 0.6667, 0.1667, 0.3314], ["H", 0.8333, 0.5, 0.3314], ["H", 0.0, 0.8333, 0.3314], ["H", 0.0, 0.3333, 0.3314], ["Si", 0.9994, 0.4949, 0.9994], ["Si", 0.1616, 0.8285, 0.9991], ["Si", 0.9948, 0.9943, 0.9989], ["Si", 0.1637, 0.3341, 0.0068], ["Si", 0.3295, 0.6684, 0.9983], ["Si", 0.3378, 0.164, 0.9975], ["Si", 0.4969, 0.4929, 0.9969], ["Si", 0.6627, 0.8283, 0.9995], ["Si", 0.4989, 0.9988, 0.0026], ["Si", 0.6687, 0.3288, 0.9993], ["Si", 0.8315, 0.661, 0.999], ["Si", 0.8253, 0.1582, 0.9991], ["C", 0.164, 0.6639, 0.0135], ["C", 0.3292, 0.9972, 0.0136], ["C", 0.1659, 0.1646, 0.0106], ["C", 0.3332, 0.5003, 0.0124], ["C", 0.4983, 0.8301, 0.0135], ["C", 0.5002, 0.3307, 0.012], ["C", 0.663, 0.6608, 0.0123], ["C", 0.831, 0.9956, 0.0127], ["C", 0.6663, 0.1646, 0.0144], ["C", 0.8328, 0.4969, 0.0129], ["C", 0.9966, 0.8311, 0.0128], ["C", 0.9932, 0.3254, 0.0138], ["Si", 0.1665, 0.6669, 0.053], ["Si", 0.3326, 0.9996, 0.0532], ["Si", 0.1665, 0.1658, 0.0535], ["Si", 0.3342, 0.5012, 0.0534], ["Si", 0.4995, 0.8324, 0.0532], ["Si", 0.5008, 0.3331, 0.0525], ["Si", 0.6659, 0.6649, 0.0525], ["Si", 0.8323, 0.9985, 0.0529], ["Si", 0.6669, 0.1666, 0.0536], ["Si", 0.8332, 0.5, 0.0528], ["Si", 0.9987, 0.8324, 0.0529], ["Si", 0.998, 0.3319, 0.054], ["C", 0.1667, 0.5, 0.0666], ["C", 0.3333, 0.8333, 0.0666], ["C", 0.1667, 1.0, 0.0666], ["C", 0.3333, 0.3333, 0.0666], ["C", 0.5, 0.6667, 0.0666], ["C", 0.5, 0.1667, 0.0666], ["C", 0.6667, 0.5, 0.0666], ["C", 0.8333, 0.8333, 0.0666], ["C", 0.6667, 1.0, 0.0666], ["C", 0.8333, 0.3333, 0.0666], ["C", 0.0, 0.6667, 0.0666], ["C", 0.0, 0.1667, 0.0666], ["Si", 0.1667, 0.5, 0.1068], ["Si", 0.3333, 0.8333, 0.1068], ["Si", 0.1667, 1.0, 0.1068], ["Si", 0.3333, 0.3333, 0.1068], ["Si", 0.5, 0.6667, 0.1068], ["Si", 0.5, 0.1667, 0.1068], ["Si", 0.6667, 0.5, 0.1068], ["Si", 0.8333, 0.8333, 0.1068], ["Si", 0.6667, 1.0, 0.1068], ["Si", 0.8333, 0.3333, 0.1068], ["Si", 0.0, 0.6667, 0.1068], ["Si", 0.0, 0.1667, 0.1068], ["C", 0.1667, 0.6667, 0.1201], ["C", 0.3333, 0.0, 0.1201], ["C", 0.1667, 0.1667, 0.1201], ["C", 0.3333, 0.5, 0.1201], ["C", 0.5, 0.8333, 0.1201], ["C", 0.5, 0.3333, 0.1201], ["C", 0.6667, 0.6667, 0.1201], ["C", 0.8333, 0.0, 0.1201], ["C", 0.6667, 0.1667, 0.1201], ["C", 0.8333, 0.5, 0.1201], ["C", 0.0, 0.8333, 0.1201], ["C", 0.0, 0.3333, 0.1201], ["Si", 0.1667, 0.6667, 0.1602], ["Si", 0.3333, 0.0, 0.1602], ["Si", 0.1667, 0.1667, 0.1602], ["Si", 0.3333, 0.5, 0.1602], ["Si", 0.5, 0.8333, 0.1602], ["Si", 0.5, 0.3333, 0.1602], ["Si", 0.6667, 0.6667, 0.1602], ["Si", 0.8333, 0.0, 0.1602], ["Si", 0.6667, 0.1667, 0.1602], ["Si", 0.8333, 0.5, 0.1602], ["Si", 0.0, 0.8333, 0.1602], ["Si", 0.0, 0.3333, 0.1602], ["C", 1.0, 0.5, 0.1734], ["C", 0.1667, 0.8333, 0.1734], ["C", 0.0, 0.0, 0.1734], ["C", 0.1667, 0.3333, 0.1734], ["C", 0.3333, 0.6667, 0.1734], ["C", 0.3333, 0.1667, 0.1734], ["C", 0.5, 0.5, 0.1734], ["C", 0.6667, 0.8333, 0.1734], ["C", 0.5, 1.0, 0.1734], ["C", 0.6667, 0.3333, 0.1734], ["C", 0.8333, 0.6667, 0.1734], ["C", 0.8333, 0.1667, 0.1734], ["Si", 1.0, 0.5, 0.2135], ["Si", 0.1667, 0.8333, 0.2135], ["Si", 0.0, 0.0, 0.2135], ["Si", 0.1667, 0.3333, 0.2135], ["Si", 0.3333, 0.6667, 0.2135], ["Si", 0.3333, 0.1667, 0.2135], ["Si", 0.5, 0.5, 0.2135], ["Si", 0.6667, 0.8333, 0.2135], ["Si", 0.5, 1.0, 0.2135], ["Si", 0.6667, 0.3333, 0.2135], ["Si", 0.8333, 0.6667, 0.2135], ["Si", 0.8333, 0.1667, 0.2135], ["C", 0.1667, 0.6667, 0.2269], ["C", 0.3333, 0.0, 0.2269], ["C", 0.1667, 0.1667, 0.2269], ["C", 0.3333, 0.5, 0.2269], ["C", 0.5, 0.8333, 0.2269], ["C", 0.5, 0.3333, 0.2269], ["C", 0.6667, 0.6667, 0.2269], ["C", 0.8333, 0.0, 0.2269], ["C", 0.6667, 0.1667, 0.2269], ["C", 0.8333, 0.5, 0.2269], ["C", 0.0, 0.8333, 0.2269], ["C", 0.0, 0.3333, 0.2269], ["H", 0.1667, 0.6667, 0.2496], ["H", 0.3333, 0.0, 0.2496], ["H", 0.1667, 0.1667, 0.2496], ["H", 0.3333, 0.5, 0.2496], ["H", 0.5, 0.8333, 0.2496], ["H", 0.5, 0.3333, 0.2496], ["H", 0.6667, 0.6667, 0.2496], ["H", 0.8333, 0.0, 0.2496], ["H", 0.6667, 0.1667, 0.2496], ["H", 0.8333, 0.5, 0.2496], ["H", 0.0, 0.8333, 0.2496], ["H", 0.0, 0.3333, 0.2496], ["O", 0.0522, 0.0391, 0.8658], ["O", 0.2542, 0.9792, 0.7219], ["O", 0.8955, 0.6391, 0.783], ["Ga", 0.0483, 0.8746, 0.8515], ["Er", 0.8701, 0.3216, 0.9333], ["Ga", 0.3298, 0.9814, 0.9498], ["N", 0.149, 0.2216, 0.7289], ["N", 0.0371, 0.9642, 0.7703], ["Er", 0.3646, 0.4065, 0.7105], ["N", 0.0147, 0.5105, 0.6205], ["N", 0.0795, 0.5051, 0.8086], ["O", 0.5827, 0.5022, 0.8088], ["Er", 0.4036, 0.9734, 0.7542], ["Er", 0.6913, 0.983, 0.8194], ["N", 0.1586, 0.2728, 0.7958], ["N", 0.4827, 0.4839, 0.96], ["O", 0.4856, 0.9968, 0.6159], ["Ga", 0.8348, 0.8964, 0.7706], ["Ga", 0.3312, 0.0365, 0.8912], ["N", 0.3404, 0.1596, 0.961], ["O", 0.149, 0.9337, 0.8175], ["Ga", 0.9025, 0.4808, 0.8006], ["O", 0.1007, 0.6292, 0.9093], ["N", 0.6597, 0.8232, 0.9625], ["Er", 0.0047, 0.3186, 0.6477], ["O", 0.1536, 0.2455, 0.6684], ["O", 0.7454, 0.1286, 0.9058], ["Er", 0.6109, 0.9727, 0.9348], ["Er", 0.6511, 0.9975, 0.6992], ["Er", 0.0818, 0.798, 0.6957], ["O", 0.4984, 0.5065, 0.6168], ["O", 0.0071, 0.0112, 0.6144], ["N", 0.845, 0.6758, 0.6798], ["Ga", 0.6555, 0.7605, 0.8851], ["N", 0.3324, 0.6745, 0.9618], ["O", 0.8105, 0.1487, 0.9647], ["Er", 0.8387, 0.5284, 0.6443], ["Ga", 0.4908, 0.3406, 0.6335], ["Er", 0.9001, 0.1254, 0.8781], ["N", 0.852, 0.1728, 0.6185], ["O", 0.6758, 0.3216, 0.9648], ["O", 0.9904, 0.9931, 0.9628], ["Er", 0.54, 0.3437, 0.9355], ["Ga", 0.0707, 0.8158, 0.783], ["Er", 0.5243, 0.2344, 0.8137], ["N", 0.4006, 0.9497, 0.9143], ["N", 0.161, 0.824, 0.9628], ["N", 0.3327, 0.1716, 0.6186], ["O", 0.5229, 0.8643, 0.7799], ["Ga", 0.0495, 0.2306, 0.7625], ["N", 0.6604, 0.3509, 0.6185], ["O", 0.9646, 0.9401, 0.7092], ["O", 0.754, 0.8171, 0.8065], ["Ga", 0.2963, 0.691, 0.698], ["Ga", 0.7327, 0.6651, 0.8313], ["O", 0.877, 0.1865, 0.835], ["O", 0.9758, 0.3514, 0.7511], ["Er", 0.1671, 0.5689, 0.7606], ["O", 0.1161, 0.9675, 0.6607], ["O", 0.3598, 0.5702, 0.6832], ["O", 0.534, 0.0796, 0.6759], ["O", 0.5812, 0.608, 0.8596], ["Ga", 0.7715, 0.76, 0.7056], ["Ga", 0.8218, 0.8181, 0.949], ["O", 0.4547, 0.8305, 0.7214], ["Er", 0.6237, 0.2988, 0.6993], ["Ga", 0.7823, 0.2311, 0.7612], ["Ga", 0.1348, 0.0397, 0.7365], ["Er", 0.31, 0.8334, 0.8216], ["O", 0.7182, 0.9187, 0.8623], ["O", 0.673, 0.8166, 0.6772], ["O", 0.1655, 0.3229, 0.6162], ["O", 0.3617, 0.5566, 0.7467], ["O", 0.8381, 0.0826, 0.7713], ["O", 0.8071, 0.7812, 0.91], ["Ga", 0.2299, 0.2155, 0.8665], ["Ga", 0.2059, 0.1242, 0.8005], ["O", 0.3403, 0.6701, 0.6156], ["Ga", 0.5184, 0.7443, 0.751], ["O", 0.8347, 0.6671, 0.964], ["O", 0.5548, 0.4091, 0.7295], ["O", 0.7473, 0.4264, 0.9106], ["Er", 0.3099, 0.7374, 0.8898], ["N", 0.8887, 0.6886, 0.8534], ["N", 0.2415, 0.767, 0.6673], ["O", 0.3702, 0.1333, 0.7806], ["O", 0.4996, 0.0076, 0.9683], ["O", 0.5142, 0.0348, 0.8243], ["O", 0.6457, 0.147, 0.732], ["O", 0.7998, 0.3449, 0.6698], ["O", 0.0377, 0.2498, 0.9149], ["Er", 0.3246, 0.9878, 0.6479], ["O", 0.1331, 0.6412, 0.7195], ["O", 0.8422, 0.6925, 0.616], ["N", 0.3161, 0.1981, 0.9001], ["O", 0.1803, 0.8348, 0.6144], ["O", 0.5065, 0.7358, 0.9097], ["Er", 0.3891, 0.5091, 0.8334], ["O", 0.6705, 0.8256, 0.6173], ["Ga", 0.1647, 0.1517, 0.6359], ["Er", 0.1615, 0.1791, 0.937], ["Er", 0.4957, 0.6671, 0.6452], ["Ga", 0.0258, 0.1344, 0.697], ["O", 0.1879, 0.3605, 0.8556], ["Er", 0.6704, 0.5266, 0.7668], ["Ga", 0.1816, 0.6766, 0.6323], ["O", 0.4857, 0.3502, 0.6727], ["O", 0.2258, 0.8773, 0.8659], ["Ga", 0.4829, 0.6519, 0.9481], ["O", 0.3427, 0.2374, 0.8344], ["O", 0.3652, 0.6957, 0.8461], ["O", 0.8673, 0.1304, 0.6818], ["Er", 0.8665, 0.8589, 0.6463], ["Er", 0.6718, 0.1672, 0.6374], ["N", 0.7246, 0.3372, 0.7849], ["Ga", 0.0589, 0.3281, 0.8225], ["Er", 0.8973, 0.6329, 0.8997], ["N", 0.2279, 0.7909, 0.7766], ["N", 0.7012, 0.7516, 0.7438], ["Ga", 0.1498, 0.6513, 0.9493], ["N", 0.0092, 0.479, 0.9645]]}, "definitions": "The barrier for holes is the channel's valence edge less the insulator's, and that for electrons is the insulator's conduction edge less the channel's. By our own rule, the glass's valence edge passes over one filled level for every 20 anions, which in oxides usually puts it 0.2 to 0.7 eV under the highest, and with nitrogen can put it further. Its conduction edge passes over up to as many empty levels that are spread over fewer than ten atoms.", "run_times": ["r²SCAN and HSE06 on the channel's crystal in our DFT code (8 atoms): 8 s on 16 vCPUs (Intel Xeon).", "melt, quench and vibrations of the glass with PET-MAD, 6 runs (115 atoms): 1,894 to 1,980 s each on 4 vCPUs (AMD EPYC).", "r²SCAN relaxation of the glass in our DFT code, 6 runs (115 atoms): 188 to 830 s each on 16 vCPUs (AMD EPYC, Intel Xeon).", "levels of the glass in our DFT code, once with HSE06 and twice with dielectric-dependent PBE0, 6 runs (115 atoms): 333 to 628 s each on 16 vCPUs (AMD EPYC, Intel Xeon).", "melt and quench of the insulator on the channel with PET-MAD, 10 runs (289 atoms): 849 to 2,243 s each on 16 vCPUs (AMD EPYC, Intel Xeon).", "r²SCAN relaxation of the stack in our DFT code, 10 runs (385 atoms): 232 to 567 s each on 16 vCPUs (AMD EPYC, Intel Xeon)."]}